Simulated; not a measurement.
{"formula": "BaPtSb", "space_group": "P-6m2", "property": "phonon-limited electrical resistivity", "method": {"name": "Harmonic phonons and their coupling to the electrons by linear response in r²SCAN, without spin–orbit coupling, and then the Boltzmann equation, whose result our own script scales to the converged plasma energy", "program": "dft", "known_error": "In our tests it gave 0.35 to 1.6 times the measured resistivities of 37 compounds, and typically 0.85 times."}, "notes": ["The mesh of phonons stands for a supercell 14 Å wide. The electrons' smearing of 0.4 eV, with which the phonons were calculated, can hide a weak charge-density wave. For the sums over the Fermi surface, the phonons and their coupling were interpolated onto a much denser mesh.", "The resistivity that is given without an axis is the inverse of the conductivity's mean over directions, the mean free path is a mean too, and the plasma energy a root mean square.", "Spin–orbit coupling is left out, which may matter with Pt.", "In our tests on 20 superconductors, λ in r²SCAN was typically 1.5 times the value inferred from experiment."], "caution": "Some of these results are doubtful; see the notes after them.", "values": {"resistivity_300K_microohm_cm": 43, "resistivity_by_axis_300K_microohm_cm": {"a": 30, "c": 360}, "resistivity_rise_300K_percent_per_K": 0.34, "resistivity_77K_microohm_cm": 9.8, "resistivity_of_8nm_wire_along_best_of_three_axes_300K_microohm_cm": 41, "current_weighted_mean_free_path_300K_nm": 4.3, "drude_lifetime_300K_fs": 6.1, "electronic_thermal_conductivity_by_wiedemann_franz_300K_W_per_m_K": 17, "plasma_energy_eV": 4.3, "plasma_energy_by_axis_eV": {"a": 5.1, "c": 1.6}, "root_mean_square_fermi_speed_1e6_m_per_s": 0.61, "states_of_both_spins_at_fermi_level_per_eV_per_atom": 0.57, "electron_phonon_coupling_lambda": 0.67, "transport_electron_phonon_coupling": 0.69, "phonon_energy_below_which_half_of_the_transport_coupling_lies_meV": 6.3, "phonon_energy_below_which_half_of_the_resistivity_at_77K_lies_meV": 6.3}, "structure": {"cell": {"a": 4.554, "c": 4.896}, "sites": [["Ba", "1a", 0, 0, 0], ["Pt", "1d", "1/3", "2/3", 0.5], ["Sb", "1f", "2/3", "1/3", 0.5]], "relaxed_in": "r²SCAN+rVV10", "starting_structure": "a calculated one from the Materials Project"}, "ground_state": {"method": "r²SCAN+rVV10", "program": "dft", "energy_above_hull_meV_per_atom": 0, "magnetic_order": "none"}, "notes_on_the_results": {"notes": ["The values aren't for the structure given, but for the one to which it relaxes again in r²SCAN without dispersion forces, where its volume is 1.9% larger.", "The density of states is averaged over much less than 0.1 eV, and a mean over that range differs from it.", "In μΩ cm, the resistivity is 1207 times the transport coupling, λ_tr, over the square of the plasma energy in eV, times 0.99 for how fully 300 K excites the phonons, and times 0.97 for the rest: the current favours the states that scatter least, and the bands change within kT of the Fermi level. The rise with temperature and the value at 77 K are by Ziman's formula, which at 77 K lay 10 to 80% above the full Boltzmann equation in our tests.", "The wire is a square one along a, the best of three directions at right angles, whose walls scatter every electron diffusely. Wires in other directions may differ: in our two tests on cubic metals, they gave up to 7% more in NiAl, and about twice as much in ReO₃.", "The mean free path isn't scaled to the converged plasma energy, and its convergence with the mesh for the Fermi surface wasn't checked. With an eighth of the points on the mesh for the Fermi surface, the resistivity comes out 2% higher, and changes by up to 2% along single directions, and the wire's differs by 5%. The full mesh's density of states is within 3% of the converged one. The phonons' own mesh wasn't refined. The phonons were calculated directly at none of the wavevectors that would double the primitive cell, so an instability there could be missed.", "The remaining notes are on the crystal's structure and ground state.", "Only estimates put some other structures of this formula higher, so one may still be lower. They rest partly on a stored DFT result in the DFT code's r²SCAN, shifted by a fit to the scale of the DFT code's r²SCAN+rVV10, and partly on a structure that a learned potential relaxed, and DFT didn't."]}, "run_times": {"this_property": ["r²SCAN single point (3 atoms, 5×5×5 k-mesh): 5 s on 4 vCPUs (AMD EPYC).", "r²SCAN relaxation (3 atoms, 8×8×8 k-mesh, 5 steps): 10 s on 4 vCPUs (AMD EPYC).", "r²SCAN relaxation (3 atoms, 3,150 k-points, 3 steps): 14 s on 16 vCPUs (AMD EPYC).", "r²SCAN DFPT electron–phonon coupling with its ground state, Boltzmann resistivity and Eliashberg equations (3 atoms, 9×9×9 k-mesh, 3×3×3 q-mesh, 22×22×22 fine k- and q-mesh): 16 min on 16 vCPUs (AMD EPYC).", "Together these used 4.4 vCPU-hours."]}}